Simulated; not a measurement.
{"material": "amorphous Zn₃₈Sn₃₇In₂₅ oxide", "nominal_atomic_percent": {"In": 10.02, "O": 59.92, "Sn": 14.83, "Zn": 15.23}, "how_its_cells_were_made": "The learned potential PET-MAD-S 1.6 cooled 6 melts of about 100 atoms (starting temperature 3000 to 3700 K) at 67 to 81 K/ps, with its pressure corrected to DFT's, to 45% of their starting temperature, and then to 300 K in a few ps. VASP, in r²SCAN+rVV10 without spin, then relaxed each glass's atoms and volume at 0 K. Springs kept the hot anions from pairing. So fast a quench leaves more disorder than a real glass has, and the composition may really crystallise or unmix.", "cell": "Number 1 of 6. One cell's values scatter about the glass's.", "atoms_in_the_cell": {"In": 10, "O": 60, "Sn": 15, "Zn": 15}, "structure": {"method": "A learned potential's quench, last relaxed in r²SCAN+rVV10 by our DFT code.", "cubic_cell_side_angstrom": 10.838, "positions_angstrom": {"In": [[1.51, 10.75, 2.2], [9.93, 7.32, 9.78], [1.91, 9.38, 9.95], [0.3, 4.92, 5.65], [6.34, 6.63, 8.26], [0.31, 1.98, 10.7], [7.19, 8.56, 3.0], [7.3, 4.04, 6.04], [8.68, 2.05, 2.26], [10.08, 10.44, 8.19]], "O": [[2.01, 3.65, 5.36], [6.7, 1.56, 2.15], [7.74, 5.94, 6.88], [10.54, 0.89, 6.54], [5.72, 8.01, 10.0], [10.6, 4.1, 10.37], [6.87, 4.67, 4.04], [10.82, 9.38, 2.95], [3.55, 8.82, 6.12], [8.82, 9.59, 5.42], [8.17, 8.78, 1.2], [5.58, 9.46, 1.79], [8.08, 6.25, 9.71], [1.78, 0.41, 0.24], [0.97, 1.03, 3.81], [8.04, 3.3, 8.02], [1.95, 2.61, 9.41], [9.68, 1.37, 9.23], [2.95, 7.71, 9.0], [10.39, 6.66, 0.84], [2.22, 5.49, 10.76], [9.39, 4.03, 2.1], [4.15, 1.95, 3.81], [9.47, 8.44, 7.89], [2.19, 7.45, 2.82], [3.76, 10.53, 9.21], [3.38, 10.19, 3.07], [5.15, 5.44, 9.48], [7.29, 6.18, 1.97], [0.88, 9.18, 5.42], [7.81, 2.79, 10.8], [9.25, 4.26, 5.07], [2.01, 6.36, 5.71], [10.83, 5.84, 3.4], [5.4, 2.33, 9.42], [1.49, 3.38, 1.77], [0.27, 3.82, 7.52], [10.13, 0.87, 1.33], [8.27, 7.26, 4.22], [3.38, 8.76, 0.5], [6.7, 8.36, 6.93], [5.07, 3.74, 6.52], [0.49, 6.48, 8.47], [10.62, 9.3, 10.21], [2.91, 4.54, 7.84], [10.39, 6.97, 5.75], [4.55, 0.84, 0.77], [6.77, 10.65, 9.74], [5.26, 0.14, 6.78], [3.9, 4.97, 3.8], [6.79, 2.13, 5.35], [5.36, 7.54, 3.74], [4.89, 3.95, 1.52], [8.98, 0.94, 4.05], [2.9, 1.34, 6.47], [4.58, 6.68, 1.44], [1.41, 9.82, 7.95], [7.96, 0.43, 7.47], [4.74, 6.41, 6.64], [6.33, 10.23, 4.15]], "Sn": [[3.9, 8.31, 2.49], [7.41, 1.69, 9.13], [8.68, 5.4, 3.42], [3.34, 10.41, 7.21], [1.31, 4.75, 9.1], [5.13, 9.89, 10.68], [0.38, 5.0, 1.42], [5.55, 5.43, 2.74], [10.53, 10.68, 4.77], [3.87, 6.68, 10.43], [0.74, 7.67, 4.08], [3.58, 4.94, 5.77], [7.56, 0.37, 5.41], [8.54, 7.68, 6.19], [5.13, 0.5, 2.79]], "Zn": [[6.5, 9.98, 7.92], [3.25, 3.58, 2.48], [5.24, 8.07, 5.59], [9.75, 2.45, 7.44], [5.91, 2.64, 0.63], [3.43, 1.53, 10.13], [4.92, 1.89, 5.84], [1.88, 2.68, 7.33], [2.38, 1.91, 4.6], [8.57, 4.37, 9.93], [0.6, 8.02, 7.13], [9.75, 9.77, 1.12], [7.27, 7.26, 0.34], [4.67, 3.84, 8.5], [3.03, 7.27, 7.19]]}}, "density": {"method": "The volume that VASP's r²SCAN+rVV10 gave after the learned potential's quench.", "known_error": "It was 4% from the measured density (root mean square) in 45 oxide glasses and dense films.", "g_per_cm3": 6.35}, "thermal_conductivity": {"method": "Calculated by the harmonic theory of Allen and Feldman, in r²SCAN+rVV10 without spin, by our plane-wave PAW DFT code. That relaxed the cell's atoms again at its volume, to 0.003 eV/Å, and found its force constants by perturbation theory, at 500 eV and Γ. They were interpolated to 4×4×4 wavevectors, with the long-ranged forces of the Born charges. A mode's diffusivity sums its couplings to the others by the heat flux, and we gave that sum's delta function a Gaussian's standard deviation of 1 meV, which is four spacings of the lower half of the modes. The modes have Bose–Einstein statistics, and the structure is frozen at every temperature. Anharmonicity, the long free paths of sound waves, any electrons' heat and a film's interfaces are left out.", "known_error": "It usually reads low, and it failed its check on films. For about 55 bulk oxide glasses at room temperature, it gave a median 0.8 of the measured value, and 0.65 to 1.1 for eight in ten. About a quarter of those were measured as diffusivities, which we multiplied by our own heat capacities. For 19 oxide and nitride films the median was 0.8 too, but that range was 0.5 to 1.6, and it predicted the changes between one laboratory's films no better than assuming none. In–Zn and In–Ga–Zn oxides read 0.45 to 0.75, and no oxide of Hf or Zr could be checked. Other temperatures are nearly unchecked, and the cold values can be much lower still, as Si₃N₄'s was at 100 K.", "at_300_k_w_per_m_k": 0.757, "along_x_y_and_z_at_300_k_w_per_m_k": [0.766, 0.742, 0.763], "by_temperature_w_per_m_k": {"100 K": 0.422, "150 K": 0.556, "200 K": 0.649, "250 K": 0.713, "300 K": 0.757, "400 K": 0.81, "500 K": 0.839, "600 K": 0.856}}, "dielectric_response": {"method": "Perturbation theory in r²SCAN+rVV10 by our DFT code, on a shifted 2×2×2 mesh, with the ions' part from the harmonic modes at Γ. One soft mode can dominate that part in a cell.", "known_error": "These weren't themselves checked against measurements. In 356 oxide cells both constants were a median 2% above those of a method in VASP, whose static constant erred by about 25% against measured oxides. That one was 1.6 to 1.8 times too high for five of nine films with much La or Zr, and only 0.4 to 0.6 of the four highest measured constants, those of Nb₂O₅, SrTa₂O₆, LaLuO₃ and a bismuth borate.", "electronic_dielectric_constant": 4.36, "static_dielectric_constant": 15.7, "mean_born_charges_e": {"In": 3.3, "O": -2.1, "Sn": 4.03, "Zn": 2.16}}, "run_times": ["r²SCAN+rVV10 relaxation, perturbation theory with a field and Allen–Feldman sums in our DFT code (100 atoms): 617 s on 16 vCPUs (AMD EPYC)."]}